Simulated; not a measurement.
{"property": "capture of carriers at a defect's level", "host": "α-quartz SiO₂", "formula": "SiO2", "space_group": "P3_221", "defect": "Sc on a site of Si", "symbol": "Sc_Si", "level": "(0/-1)", "series": ["Capture at the levels of Sc_Si in α-quartz SiO₂", "Capture at the (0/-1) level of Sc_Si in α-quartz SiO₂, alone and with a neighbouring defect", "Capture at the (0/-1) level of defects on a site of Si in α-quartz SiO₂", "Capture at the (0/-1) level of Sc on a cation's site, in several hosts"], "method": "Every value is calculated by DFT, and not measured, in our plane-wave PAW DFT code. Each is under its method's name: the screened hybrid HSE06; DD-r²SCAN, which is r²SCAN with a share of 1/ε∞ = 0.417 of unscreened exact exchange; the middle-range hybrid HISS; or plain r²SCAN, whose gap is too narrow. The cell has 144 sites, on r²SCAN's lattice, with one mean-value k-point and smooth cutoffs centred on 510 eV (HSE06 and HISS) and 540 eV (DD-r²SCAN and r²SCAN). Each charge's start came from a search of many sites, shapes and spins in r²SCAN and HSE06. HSE06 relaxed those starts. To find two states that a downhill path joins, one charge's structure is then given the other charge and relaxed. Each method relaxed both states at those spins, and followed each along the line through the minima, with closed shells kept unpolarised. Lower electronic states were searched for at both minima's structures, and not at the other points. The points take a looser SCF tolerance than the default, which moved a test's energy by under 0.2 meV. Where the carrier leaves its orbital on the defect, the difference of the two curves is extended as a straight line. Levels have Kumagai and Oba's correction (Phys. Rev. B 89, 195205), and count from that method's own band edges. The ions beyond the cell are added, as a second vibration that a point charge displaces, to the relaxation energies, Huang–Rhys factors, light, barriers and cross-sections. Cross-sections follow Alkauskas, Yan and Van de Walle (Phys. Rev. B 90, 075202), on each method's anharmonic curves. All take HSE06's electron–phonon coupling with the bands within 26 meV of the edge, uncorrected for the cell's charge, and a point charge's Sommerfeld factor at HSE06's harmonic mean mass. That analysis is by our own code. There is no spin–orbit coupling, dispersion term, vibrational entropy or narrowing of the gap by vibrations.", "lab_check": {"result": "This kind missed most of the marks that were set before it was compared with measurements. Only its levels passed. The figures are HSE06's, mostly for Si, Ge and GaN, and no gate oxide or silicon nitride was checked.", "levels": "Passed in HSE06 and DD-r²SCAN, and missed in the other two. 55 of 57 were found, and missed by 0.13 eV on average (10% of the gap), and by up to 0.67. DD-r²SCAN's missed by 0.13, HISS's by 0.18 and r²SCAN's by 0.28. Differences within a host missed by 0.14 eV, which is 90% of their mean size, though those over 0.2 eV had the right sign in 93% of pairs. The only three in oxides (Ga₂O₃ and ZnO) were all about 0.4 eV too shallow (34 to 71% of their depth). HSE06's gaps of GaN and AlN are 8% too narrow, and the other hybrids' 5 to 16% too wide. Oxides' gaps may be further off.", "relaxation_energies": "Missed. 20 were too large by 0.17 eV on average (53% of the measured mean), as an offset and not a factor, and the other hybrids' were larger still. In GaN about 0.07 eV of that comes from how the measured ones are defined. Changes within a host were good to 28%, and those over 0.1 eV had the right sign in 96% of pairs. Ten phonon energies were 37% too low, largely as they leave out the ions beyond the cell.", "light": "Missed. All 16 energies were too low, by 0.45 eV on average (17%; DD-r²SCAN's missed by 12% and HISS's by 11%) and by up to 1.3 in ZnO, though changes over 0.2 eV within a host all had the right sign. Ten widths in GaN were within 11% on average, but their order was unreliable.", "cross_sections": "Missed badly. 30 of 44 got a value. The 16 that release under three times their relaxation energy were off by a median factor of 10, and by up to 10⁵. The other 14 were off by a median factor of about 6,000, and by up to 10¹⁰ or more, nearly all too low, as were all 7 at attractive centres.", "barriers": "Missed. The cross-sections' own had a value for only 11, which missed by 0.02 eV on average, or as much as their size. Of the 16 classical barriers on the curves, 8 were under 0.1 eV, and the rest were 0.12 to 2.3 eV. So a high barrier or a small cross-section here doesn't show that the real capture is slow."}, "known_error": "A random sample, of 69 levels of 25 defects, was repeated in HSE06 in a cell about twice as large, at one k-point. In gaps over 2 eV the levels moved by 0.3% of the gap on average, the relaxation energies by 1.5% of their mean and the barriers by 5% of theirs. In narrower gaps those were 1.3%, 7% and 27%, the last mostly in a few cases. Cross-sections typically moved under twofold, but at worst by over 10⁵ (in Ge). By the later, fuller set of those repeats, about one in nine distances between the minima, and one in seven Huang–Rhys factors, moved by 10% or more. Searching 26 crossings in all coordinates changed their barriers by about 20% of their mean, and lowered 5 by over 0.1 eV. In a small cell, VASP's HSE06 repeated 172 sums of the two relaxation energies to 0.3% of their mean in the wider gaps, and to 0.5% in the narrower. In one more it ended in another electronic state, and was 55% higher. A barrier that rests on an extended curve is rough. Searching 47 defects again, with three times the random moves, found a state that was over 0.1 eV lower at 5 of their 154 stable charges (3%), all in oxides.", "definitions": "Q is the mass-weighted distance along the straight line from the higher charge's minimum (x = 0) to the lower's (x = 1). A charge's relaxation energy is its energy at the other's structure above its own minimum. Its phonon energy is from the cell's curvature along Q about that minimum, and its Huang–Rhys factor counts the phonons in its relaxation. A barrier on the curves is the least classical energy at which the two states meet, with the carrier at its band's edge. Tunnelling or a crossing off the line can make a real activation energy far lower, and a repulsive centre's field adds to it. Marcus's is (released − λ)²/4λ, for the mean relaxation energy λ, where the two are within twofold. A capture is inverted if it releases more than the final charge's relaxation energy. Light's energies are vertical ones, between the level and that band's edge. They're given where they lie in the gap and both charges keep the carrier on the defect, and don't show that it glows. A width is at half height, for a Gaussian. It takes one vibration along the line for all those in the cell, and so is narrower than they would give wherever soft and stiff ones both take part. A cross-section is for direct capture by many phonons alone, into one final structure, and is the coefficient over √(3kT/m), with the density-of-states mass. It leaves out capture through excited or hydrogen-like states, other vibrations, Auger capture and light, so a real one can be far larger. The carrier is taken to be in its band, though many oxides trap holes by themselves. A host's atom between the sites, with an empty site beside it, has sometimes just swung aside by about 1 Å, with its bonds whole. A small v is a vacancy.", "notes_with_values_in_HSE06_unless_they_name_another_method": ["Some of these results are doubtful; see the notes after them."], "band_gap_eV": {"HSE06": 7.82, "DD-r²SCAN": 10.58, "HISS": 8.97, "r²SCAN": 6.61}, "level_above_valence_band_eV": {"HSE06": 1.44, "DD-r²SCAN": 3.21, "HISS": 2.07, "r²SCAN": 0.86}, "distance_between_the_minima_u½Å": {"HSE06": 2.62, "DD-r²SCAN": 2.71, "HISS": 2.76, "r²SCAN": 1.36}, "longest_move_of_an_atom_Å": {"HSE06": 0.2, "DD-r²SCAN": 0.24, "HISS": 0.24, "r²SCAN": 0.09}, "part_of_each_relaxation_energy_from_ions_beyond_the_cell_eV": 0.33, "states": [{"charge": 0, "net_spin_μB": 1, "structure_in_HSE06": "One Sc lies 0.36 Å from a 4-fold site of Si, with 4 O at 1.88 to 2.12 Å.", "relaxation_energy_eV": {"HSE06": 0.85, "DD-r²SCAN": 1.55, "HISS": 1.34, "r²SCAN": 0.54}, "phonon_energy_meV": {"HSE06": 30, "DD-r²SCAN": 34, "HISS": 33, "r²SCAN": 31}, "Huang_Rhys_factor": {"HSE06": 20.0, "DD-r²SCAN": 38.0, "HISS": 33.0, "r²SCAN": 9.3}}, {"charge": -1, "net_spin_μB": 0, "structure_in_HSE06": "One Sc lies on a 4-fold site of Si, with 4 O at 1.92 to 1.93 Å.", "relaxation_energy_eV": {"HSE06": 1.47, "DD-r²SCAN": 1.77, "HISS": 1.74, "r²SCAN": 0.63}, "phonon_energy_meV": {"HSE06": 40, "DD-r²SCAN": 45, "HISS": 43, "r²SCAN": 37}, "Huang_Rhys_factor": {"HSE06": 31.0, "DD-r²SCAN": 35.0, "HISS": 35.0, "r²SCAN": 11.0}}], "electron_capture": {"reaction": "Sc_Si(0) + e⁻ → Sc_Si(-1)", "centre": "neutral", "energy_released_eV": {"HSE06": 6.38, "DD-r²SCAN": 7.37, "HISS": 6.9, "r²SCAN": 5.74}, "barrier_rests_on_an_extended_curve_in": "r²SCAN", "barrier_on_the_curves_eV": {"HSE06": "over 2.5", "DD-r²SCAN": "over 2.5", "HISS": "over 2.5", "r²SCAN": "over 2.5"}, "Marcus's_barrier_eV": {"HSE06": "over 2.5", "DD-r²SCAN": "over 2.5", "HISS": "over 2.5", "r²SCAN": "over 2.5"}, "emitted_light_eV": {"HSE06": 4.91, "DD-r²SCAN": 5.59, "HISS": 5.17, "r²SCAN": 5.11}, "its_width_at_0_K_eV": {"HSE06": 0.69, "DD-r²SCAN": 0.73, "HISS": 0.72, "r²SCAN": 0.54}, "absorbed_light_that_frees_the_carrier_eV": {"HSE06": 7.23, "DD-r²SCAN": 8.91, "HISS": 8.25, "r²SCAN": 6.28}, "doubts_on_the_cross_section": "In HSE06 the capture releases over three times its relaxation energy, where one vibration gives far too little, and other routes usually take over.", "direct_multiphonon_cross_section_at_300_K_cm²": {"HSE06": "under 1e-24", "DD-r²SCAN": "under 1e-24", "HISS": "under 1e-24", "r²SCAN": "under 1e-24"}, "in_HSE06": {"coupling_eV_per_u½Å": 0.018, "coupling_taken_at": "Sc_Si(-1)", "Sommerfeld_factor_at_300_K": 1.0}}, "hole_capture": {"reaction": "Sc_Si(-1) + h⁺ → Sc_Si(0)", "centre": "attractive", "energy_released_eV": {"HSE06": 1.44, "DD-r²SCAN": 3.21, "HISS": 2.07, "r²SCAN": 0.86}, "barrier_rests_on_an_extended_curve_in": "DD-r²SCAN, HISS and r²SCAN", "barrier_on_the_curves_eV": {"HSE06": "not found, as the level stops moving", "HISS": 0.08, "r²SCAN": 0.06}, "Marcus's_barrier_eV": {"HSE06": 0.02, "DD-r²SCAN": 0.36, "HISS": 0.05, "r²SCAN": 0.03}, "emitted_light_eV": {"HSE06": 0.59, "DD-r²SCAN": 1.67, "HISS": 0.73, "r²SCAN": 0.32}, "its_width_at_0_K_eV": {"DD-r²SCAN": 0.66}, "absorbed_light_that_frees_the_carrier_eV": {"HSE06": 2.91, "DD-r²SCAN": 4.99, "HISS": 3.81, "r²SCAN": 1.49}, "doubts_on_the_cross_section": "An attractive centre often captures much faster through its hydrogen-like states. A value over 1.0e-14 cm² passes what s-wave scattering allows at 300 K, so it only shows that the capture is very fast.", "direct_multiphonon_cross_section_at_300_K_cm²": {"DD-r²SCAN": 9.5e-17, "HISS": 6.3e-13, "r²SCAN": 4.8e-13}, "its_range_among_the_hybrids_in_decades": 3.8, "in_HSE06": {"coupling_eV_per_u½Å": 0.043, "coupling_taken_at": "Sc_Si(0)", "Sommerfeld_factor_at_300_K": 63.0}}, "agreement_between_methods": {"the_level_lies": {"in the gap's lower half": "HSE06, DD-r²SCAN, HISS and r²SCAN"}, "the_lower_barrier_on_the_curves_is": {"the hole's": "DD-r²SCAN, HISS and r²SCAN"}, "the_electron's_capture_is": {"inverted": "HSE06, DD-r²SCAN, HISS and r²SCAN"}, "the_hole's_capture_is": {"inverted": "HSE06, DD-r²SCAN, HISS and r²SCAN"}, "range_of_λ_among_the_hybrids_as_percent_of_its_mean": 34}, "atoms_in_HSE06": {"orbital_that_takes_the_carrier": "By Löwdin's projections at x = 0.5 and one k-point, which can make like atoms differ, it has 60% on O4 (mostly p), 14% on O3 (mostly p) and 8% on O6 (mostly p), and 1% on the half of the atoms that is furthest from the defect.", "bonds_and_near_distances_that_change_most_Å_from_0_to_-1": ["O4–Sc1 2.118 → 1.933", "Si1–O4 1.669 → 1.568", "O1–Sc1 1.885 → 1.924", "O2–Sc1 1.889 → 1.927", "Si1–O5 1.594 → 1.630", "Si1–O6 1.595 → 1.631"], "columns": "atom | place at x = 0, in Å from the defect's middle | move to x = 1, in Å | moments at x = 0 and 1, in μB | Bader charges likewise", "nearest_atoms": ["Sc1 | 0.00 0.00 0.00 | 0.17 -0.05 0.10 | 0.00 0.00 | 2.15 2.15", "O1 | -0.98 1.32 0.92 | 0.06 0.06 -0.13 | 0.01 0.00 | -1.53 -1.56", "O2 | -1.00 -1.49 -0.58 | 0.04 0.04 0.02 | 0.00 0.00 | -1.53 -1.56", "O3 | 1.36 0.56 -1.22 | -0.04 0.00 -0.12 | 0.06 0.00 | -1.49 -1.56", "O4 | 1.39 -0.67 1.45 | -0.06 0.01 0.07 | 0.77 0.00 | -0.94 -1.56", "Si1 | 1.91 -2.17 1.97 | -0.08 0.10 0.02 | 0.03 0.00 | 3.34 3.33", "O5 | 1.89 -3.17 0.72 | -0.04 0.00 0.05 | 0.01 0.00 | -1.66 -1.68", "O6 | 0.81 -2.51 3.07 | 0.06 -0.17 0.08 | 0.08 0.00 | -1.62 -1.68"]}, "curves_in_HSE06": {"columns": "x | Q in u½Å | the cell's energy in eV above its own minimum, of Sc_Si(0) | of Sc_Si(-1). Brackets mark a point that the curve leaves out, as one charge's electrons are changing their state there or before it, and a dash one that wasn't obtained.", "points": ["-1.86 | -4.88 | 2.604 | 7.458", "-1.36 | -3.58 | 1.400 | 5.343", "-0.89 | -2.34 | 0.599 | 3.607", "-0.45 | -1.17 | 0.149 | 2.231", "0.00 | 0.00 | 0.000 | 1.138", "0.25 | 0.65 | 0.045 | 0.665", "0.50 | 1.31 | 0.170 | 0.307", "0.75 | 1.96 | 0.341 | 0.080", "1.00 | 2.62 | 0.519 | 0.000", "1.33 | 3.50 | 0.805 | 0.155", "1.65 | 4.33 | 1.299 | 0.616", "1.97 | 5.16 | (2.107) | 1.414", "2.29 | 6.01 | (3.303) | 2.613"]}, "host_crystal": {"primitive_cell_Å": ["4.9192 0.0000 0.0000", "-2.4596 4.2602 0.0000", "0.0000 0.0000 5.4160"], "supercell_matrix": [[-2, 1, 0], [-2, -3, 0], [2, 1, 2]], "nearest_image_Å": 13, "means_over_directions_in_r²SCAN": {"optical_permittivity": 2.4, "static_permittivity": 4.5, "mean_longitudinal_optical_phonon_meV": 124}, "masses_of_one_band_and_valley_in_HSE06": {"electron": {"density_of_states": 0.49, "harmonic_mean": 0.49}, "hole": {"density_of_states": 4.2, "harmonic_mean": 3.0}}}, "notes_on_the_results": {"notes_with_values_in_HSE06_unless_they_name_another_method": ["In HSE06 the level stops moving along the line before it reaches the valence band. An excited state, which an extended curve may follow, or other motions could still take it there, so this doesn't show that holes are captured slowly.", "In HSE06 the carrier moves to other atoms on the way to the valence band, and the curves follow it. Its first orbital might still reach the band.", "In HISS the carrier changes its orbital on the defect between the minima. The curves keep to one orbital, so barriers beyond that change are less sure.", "A level that involves a strongly relaxed state can depend on the cell. "]}, "run_times": ["HSE06 relaxation and search for lower electronic states in our DFT code, 3 runs (144 atoms): 15 to 21 s each on one H200.", "HSE06 in our DFT code: both charges' relaxations, the points of both curves, and the searches for lower electronic states (144 atoms): 125 s on one H200.", "HSE06 relaxation of the perfect supercell, and band edges in the primitive cell, in our DFT code (144 atoms): 15 s on one H200.", "HSE06 electron–phonon couplings with the band edges in our DFT code (144 atoms): 109 s on one H200.", "DD-r²SCAN in our DFT code: both charges' relaxations, the points of both curves, and the searches for lower electronic states (144 atoms): 255 s on one H200.", "DD-r²SCAN relaxation of the perfect supercell, and band edges in the primitive cell, in our DFT code (144 atoms): 14 s on one H200.", "HISS in our DFT code: both charges' relaxations, the points of both curves, and the searches for lower electronic states (144 atoms): 182 s on one H200.", "HISS relaxation of the perfect supercell, and band edges in the primitive cell, in our DFT code (144 atoms): 24 s on one H200.", "r²SCAN in our DFT code: both charges' relaxations, the points of both curves, and the searches for lower electronic states (144 atoms): 412 s on 32 vCPUs (Intel Xeon).", "r²SCAN relaxation of the perfect supercell, and band edges in the primitive cell, in our DFT code (144 atoms): 10 s on 32 vCPUs (AMD EPYC)."]}